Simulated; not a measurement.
{"material": "amorphous SiO₂/largely crystalline HfO₂ with an oxide layer of 50% Be and 50% V, at 10.9×10¹⁴ cations/cm²", "family": "thinner and thicker dipole layers between amorphous silica and largely crystalline hafnia", "design": {"dopant": "V", "codopant": "Be", "share": 50, "cations": 12}, "added_cations_1e14_per_cm2": {"Be": 5.44, "V": 5.44}, "method": "Learned potentials made this structure. NEP89 quenched the two films, and PET-MAD relaxed them, and then, with every mass set to 25 u, melted the middle of the stack at 5000 K, held it at 3200 K for 4.5 ps, cooled it to 1400 K in 9 ps and then to 100 K, and relaxed it. r²SCAN at 500 eV (PAW, Γ point, dipole correction) then relaxed it for up to 12 steps, towards 0.12 eV/Å. Atoms tagged 0 stayed where the potentials put them, and those tagged 2 moved as one body. The undoped stacks' and crystalline oxides' values were calculated beforehand in the DFT code, with the same PAW files. A threshold shift is the vacuum step of a blank, which is the same stack with a layer of HfO₂, less this stack's. The blank's layer has as many cations as this one. What HSE06 adds to the blank is taken from a blank with eight. No cell was tested for whether bonds still join the silica to the hafnia.", "check_against_measurements": "At this dose the method failed its check. With La, Al and Y, mean shifts from the blank were 0.37 V off, where predicting no shift gives 0.29, though the three came out in the measured order. From the stack with no layer, which wasn't the check's zero, they were 0.20 V off. The measured values were interpolated or scaled from other doses, and the other elements and quantities are unchecked at this one. No measured shift was compared for Be. No measured shift was compared for V.", "limits": "There is no silicon channel, gate metal or fixed charge, and the layer was put at the interface by hand. The potentials have no explicit long-range electrostatics. PET-MAD's energies favour large dipoles more than r²SCAN's do, so it probably exaggerates differences between layers. The slab's free faces can set its gap. The melt's height is fixed by an assumed volume for each oxide, which the added thickness mostly repeats.", "note": "This is one small glass. Its step scatters from glass to glass by 0.6 to 1.2 V, depending on the layer, so only the mean of many is a prediction. A state's shares are as the DFT code divides it among the atoms, and another division would give other shares.", "zero_of_the_shifts": "The blank only adds HfO₂ to HfO₂, which should shift nothing, yet its vacuum step lies 0.41 ± 0.05 V from that of the stack with no layer, for an unknown cause. So the zero of these shifts is unsure by about that much, and those from the blank were mostly more negative than the measured ones. This layer's mean shift is negative from the blank and positive from the stack with no layer, so the calculation doesn't show which way it moves a threshold.", "threshold_shift_of_all_cells_V": {"mean": -0.042, "standard_error": 0.078, "cells": 124, "mean_from_the_stack_with_no_layer": 0.357}, "r2SCAN": {"vacuum_step_hafnia_less_silica_eV": -1.097, "slab_gap_eV": 2.099, "highest_filled_state_shares": {"Si": 0.0, "O": 0.95, "Hf": 0.05, "Be": 0.0, "V": 0.0}, "lowest_empty_state_shares": {"Si": 0.0, "O": 0.28, "Hf": 0.02, "Be": 0.01, "V": 0.7}, "threshold_shift_V": -0.419, "largest_force_left_eV_per_angstrom": 0.115, "dopants": {"Be": {"effective_coordination_number": 3.09, "oxygen_bond_angstrom": 1.582, "share_of_its_oxygens_on_Si": 0.41, "share_of_its_oxygens_on_Hf": 0.59}, "V": {"effective_coordination_number": 3.82, "oxygen_bond_angstrom": 1.707, "share_of_its_oxygens_on_Si": 0.29, "share_of_its_oxygens_on_Hf": 0.33}}, "Si_O_Si_bridges": 38, "oxygens_on_one_Si": 20, "O_O_bonds": 0}, "structure_from_the_learned_potentials": {"cell_angstrom": [10.5, 10.5, 30.0], "elements": "Si Si O O O Si O Si Si O O Si O O Si O O O O O O Si O O Si Si Si Si O O O Si O O O O Si O Si O O O O O Si O O O Si O O Si O Si O O Si O O O Si O Si O O O O O Si O Si O Hf O Hf O O O O O O O O O Hf Hf Hf Hf O O O O O O O Hf Hf Hf O O O O O Hf Hf O O O O Hf O Hf O O O Hf O Hf Hf O Hf O O Hf O O O O Hf Hf Hf O Hf O O O O O Hf O Hf O O O O O O O Be O O O O V O V V O V V O V O O O Be Be O Be O O O O O O Be Be", "tags": "110100111011100001001011010000100110001000000011011111000101111100111011111111111121212121222112112221222221222212122122121212212121112121111222111111111111111111111111111111111", "positions_angstrom": [[1.518, 4.034, 18.688], [3.458, 6.447, 11.299], [6.332, 1.3, 5.292], [3.384, 4.846, 10.957], [5.314, 8.679, 8.499], [4.929, 1.329, 6.145], [3.838, 2.434, 10.179], [7.345, 4.142, 10.478], [7.853, 9.562, 10.648], [9.841, 3.925, 7.019], [5.785, 4.084, 10.111], [4.649, 0.094, 13.704], [2.433, 0.916, 11.765], [1.359, 10.039, 5.538], [8.41, 9.022, 7.486], [3.289, 8.158, 5.719], [5.456, 6.79, 6.515], [3.259, 6.703, 12.891], [3.045, 9.826, 7.731], [9.927, 9.384, 7.057], [2.329, 7.281, 10.502], [8.284, 3.799, 7.48], [0.829, 8.739, 12.677], [0.512, 9.868, 10.158], [10.483, 0.13, 6.184], [6.365, 8.334, 14.781], [7.74, 1.018, 6.066], [6.879, 6.454, 7.21], [4.402, 2.863, 6.226], [0.426, 1.409, 7.054], [7.443, 8.493, 16.034], [3.821, 6.833, 6.498], [3.861, 0.31, 5.455], [3.487, 3.774, 14.524], [4.104, 1.204, 14.728], [8.003, 7.577, 6.881], [0.567, 2.962, 7.445], [3.082, 6.84, 7.976], [0.013, 9.726, 11.678], [7.867, 2.301, 7.053], [8.279, 9.181, 9.078], [9.19, 0.723, 5.312], [6.716, 6.516, 8.829], [3.444, 5.372, 5.871], [4.472, 10.071, 8.505], [1.948, 3.514, 6.871], [1.605, 1.885, 14.09], [4.166, 10.389, 10.034], [2.856, 9.693, 6.101], [7.208, 7.246, 18.556], [1.186, 8.631, 15.796], [1.842, 6.816, 9.011], [4.842, 6.896, 10.63], [2.929, 2.314, 14.921], [8.104, 3.951, 9.072], [0.556, 2.949, 9.063], [3.469, 4.04, 6.821], [5.944, 2.819, 15.904], [7.447, 10.14, 6.848], [5.964, 9.832, 14.297], [4.238, 3.971, 9.86], [8.322, 5.067, 13.564], [1.238, 1.717, 12.508], [7.437, 5.69, 11.176], [3.98, 4.497, 8.326], [5.157, 0.792, 7.679], [1.449, 5.267, 9.24], [6.624, 8.526, 10.798], [3.865, 1.079, 11.067], [7.414, 4.981, 6.785], [5.878, 7.651, 9.673], [0.623, 7.685, 8.517], [7.551, 6.582, 20.496], [9.481, 7.158, 17.469], [7.484, 10.073, 20.892], [5.636, 5.332, 13.283], [5.606, 3.143, 20.914], [5.75, 0.359, 20.712], [8.016, 4.606, 20.087], [7.409, 5.642, 16.116], [2.778, 2.878, 21.117], [9.521, 10.434, 20.911], [2.467, 9.549, 24.7], [4.19, 7.955, 18.439], [2.465, 2.865, 23.174], [0.43, 1.235, 20.507], [5.964, 8.114, 23.18], [2.649, 8.963, 19.155], [4.215, 6.71, 22.694], [5.886, 4.187, 18.492], [9.466, 9.545, 24.704], [7.715, 9.232, 22.887], [2.464, 1.489, 24.647], [9.417, 7.332, 20.849], [10.086, 5.87, 15.387], [4.217, 0.199, 24.272], [0.93, 6.635, 16.695], [4.109, 1.417, 20.523], [2.465, 6.739, 24.649], [0.715, 9.232, 22.884], [0.718, 6.711, 22.693], [7.77, 9.805, 18.812], [0.715, 3.982, 22.881], [5.965, 2.866, 23.174], [7.716, 0.198, 24.273], [2.463, 4.297, 24.701], [7.714, 6.712, 22.694], [2.716, 2.35, 16.53], [4.214, 1.461, 22.69], [7.716, 5.449, 24.273], [0.718, 1.46, 22.688], [9.466, 2.864, 23.174], [9.748, 2.784, 21.016], [5.967, 4.293, 24.703], [5.442, 6.006, 20.145], [4.215, 5.449, 24.275], [7.717, 1.46, 22.69], [2.115, 8.211, 13.995], [0.716, 5.448, 24.272], [9.466, 6.736, 24.647], [0.884, 6.667, 20.558], [4.216, 3.983, 22.886], [2.432, 0.239, 20.337], [9.466, 8.114, 23.178], [2.205, 8.16, 20.955], [4.218, 9.235, 22.883], [9.465, 1.484, 24.643], [1.336, 7.483, 18.607], [2.466, 8.115, 23.177], [4.012, 4.67, 20.79], [0.716, 0.199, 24.27], [4.022, 1.712, 18.52], [4.08, 5.665, 14.694], [0.324, 4.755, 19.645], [5.965, 9.543, 24.708], [1.12, 3.178, 11.837], [9.466, 4.295, 24.701], [2.361, 5.538, 21.145], [4.546, 3.337, 17.351], [7.33, 2.059, 19.018], [5.412, 6.41, 18.159], [5.966, 1.483, 24.641], [7.716, 3.983, 22.884], [5.963, 6.734, 24.649], [3.158, 4.352, 18.895], [10.46, 0.732, 12.366], [7.495, 0.558, 10.986], [1.383, 2.417, 18.797], [7.527, 1.682, 12.015], [3.504, 9.471, 13.61], [9.762, 1.247, 18.631], [7.378, 1.669, 13.713], [9.032, 9.068, 11.634], [8.223, 0.936, 18.176], [7.705, 3.106, 11.6], [7.08, 6.0, 12.819], [8.469, 8.457, 17.45], [8.713, 3.27, 15.598], [0.706, 4.113, 10.355], [8.637, 5.01, 15.285], [6.546, 8.291, 21.049], [7.384, 2.151, 15.299], [9.694, 9.6, 17.138], [1.86, 10.358, 17.769], [7.155, 7.602, 13.521], [0.315, 9.033, 8.982], [2.394, 1.451, 17.862], [1.236, 4.781, 17.29], [0.788, 9.686, 16.857], [5.132, 7.417, 15.22], [4.442, 5.298, 16.669], [7.819, 0.91, 16.432], [2.316, 6.493, 15.203], [4.933, 0.873, 12.288], [9.866, 4.823, 10.765], [9.465, 4.036, 20.188], [6.74, 3.545, 19.715]]}, "structure_after_r2SCAN": {"cell_angstrom": [10.5, 10.5, 30.0], "elements": "Si Si O O O Si O Si Si O O Si O O Si O O O O O O Si O O Si Si Si Si O O O Si O O O O Si O Si O O O O O Si O O O Si O O Si O Si O O Si O O O Si O Si O O O O O Si O Si O Hf O Hf O O O O O O O O O Hf Hf Hf Hf O O O O O O O Hf Hf Hf O O O O O Hf Hf O O O O Hf O Hf O O O Hf O Hf Hf O Hf O O Hf O O O O Hf Hf Hf O Hf O O O O O Hf O Hf O O O O O O O Be O O O O V O V V O V V O V O O O Be Be O Be O O O O O O Be Be", "tags": "110100111011100001001011010000100110001000000011011111000101111100111011111111111121212121222112112221222221222212122122121212212121112121111222111111111111111111111111111111111", "positions_angstrom": [[1.984, 4.027, 18.582], [3.512, 6.455, 11.261], [6.332, 1.3, 5.292], [3.403, 4.856, 10.934], [5.314, 8.679, 8.499], [4.929, 1.329, 6.145], [3.958, 2.443, 10.16], [7.379, 4.203, 10.477], [7.92, 9.588, 10.647], [9.841, 3.925, 7.019], [5.814, 4.213, 10.143], [4.837, 0.11, 13.638], [2.566, 0.969, 11.801], [1.359, 10.039, 5.538], [8.41, 9.022, 7.486], [3.289, 8.158, 5.719], [5.456, 6.79, 6.515], [3.394, 6.718, 12.848], [3.045, 9.826, 7.731], [9.927, 9.384, 7.057], [2.357, 7.281, 10.495], [8.284, 3.799, 7.48], [0.958, 8.784, 12.652], [0.569, 9.942, 10.157], [10.483, 0.13, 6.184], [6.628, 8.399, 14.726], [7.74, 1.018, 6.066], [6.879, 6.454, 7.21], [4.402, 2.863, 6.226], [0.426, 1.409, 7.054], [7.738, 8.56, 15.94], [3.821, 6.833, 6.498], [3.861, 0.31, 5.455], [3.725, 3.822, 14.396], [4.294, 1.235, 14.636], [8.003, 7.577, 6.881], [0.567, 2.962, 7.445], [3.082, 6.84, 7.976], [0.106, 9.775, 11.689], [7.867, 2.301, 7.053], [8.279, 9.181, 9.078], [9.19, 0.723, 5.312], [6.716, 6.516, 8.829], [3.444, 5.372, 5.871], [4.472, 10.071, 8.505], [1.948, 3.514, 6.871], [1.78, 1.972, 14.103], [4.172, 10.384, 10.032], [2.856, 9.693, 6.101], [7.67, 7.279, 18.444], [1.48, 8.652, 15.735], [1.848, 6.822, 9.01], [4.889, 6.915, 10.611], [3.164, 2.383, 14.855], [8.104, 3.951, 9.072], [0.556, 2.949, 9.063], [3.469, 4.04, 6.821], [6.285, 2.793, 15.729], [7.447, 10.14, 6.848], [6.16, 9.881, 14.247], [4.286, 3.995, 9.853], [8.539, 5.164, 13.525], [1.366, 1.762, 12.538], [7.594, 5.764, 11.108], [3.98, 4.497, 8.326], [5.157, 0.792, 7.679], [1.455, 5.275, 9.231], [6.674, 8.558, 10.806], [3.975, 1.099, 11.058], [7.414, 4.981, 6.785], [5.923, 7.682, 9.67], [0.62, 7.701, 8.553], [8.06, 6.572, 20.347], [9.882, 7.25, 17.375], [8.01, 10.06, 20.781], [5.865, 5.416, 13.203], [6.128, 3.123, 20.762], [6.285, 0.353, 20.59], [8.514, 4.586, 19.92], [7.711, 5.683, 16.143], [3.324, 2.845, 20.982], [10.047, 10.413, 20.74], [3.003, 9.5, 24.558], [4.665, 7.905, 18.29], [3.0, 2.816, 23.032], [0.956, 1.212, 20.368], [6.5, 8.065, 23.038], [3.136, 8.924, 19.014], [4.751, 6.662, 22.552], [6.348, 4.145, 18.341], [10.002, 9.496, 24.562], [8.25, 9.184, 22.745], [3.0, 1.44, 24.505], [9.932, 7.316, 20.724], [10.387, 5.869, 15.334], [4.753, 0.151, 24.13], [1.27, 6.632, 16.642], [4.63, 1.378, 20.38], [3.001, 6.69, 24.507], [1.251, 9.183, 22.742], [1.254, 6.663, 22.551], [8.236, 9.812, 18.704], [1.251, 3.934, 22.739], [6.501, 2.817, 23.032], [8.252, 0.149, 24.131], [2.999, 4.248, 24.559], [8.249, 6.664, 22.552], [3.064, 2.41, 16.472], [4.75, 1.412, 22.548], [8.251, 5.4, 24.131], [1.253, 1.412, 22.546], [10.001, 2.816, 23.032], [10.249, 2.755, 20.884], [6.502, 4.245, 24.561], [5.964, 5.982, 19.98], [4.751, 5.4, 24.133], [8.252, 1.412, 22.548], [2.303, 8.234, 13.916], [1.252, 5.399, 24.13], [10.002, 6.687, 24.505], [1.398, 6.642, 20.442], [4.751, 3.934, 22.744], [2.959, 0.197, 20.208], [10.001, 8.066, 23.036], [2.734, 8.127, 20.811], [4.754, 9.186, 22.741], [10.001, 1.436, 24.501], [1.794, 7.475, 18.497], [3.002, 8.066, 23.035], [4.535, 4.653, 20.661], [1.252, 0.151, 24.128], [4.475, 1.663, 18.375], [4.348, 5.7, 14.644], [0.812, 4.743, 19.562], [6.5, 9.494, 24.566], [1.203, 3.2, 11.832], [10.002, 4.246, 24.559], [2.885, 5.513, 21.017], [4.967, 3.313, 17.244], [7.828, 2.04, 18.88], [5.92, 6.382, 17.983], [6.502, 1.434, 24.499], [8.252, 3.934, 22.742], [6.498, 6.685, 24.507], [3.619, 4.346, 18.774], [10.589, 0.77, 12.403], [7.608, 0.608, 10.919], [1.863, 2.413, 18.73], [7.648, 1.717, 11.96], [3.702, 9.478, 13.537], [10.26, 1.274, 18.48], [7.705, 1.608, 13.612], [9.118, 9.117, 11.628], [8.726, 0.933, 18.028], [7.714, 3.17, 11.606], [7.308, 6.087, 12.758], [8.832, 8.524, 17.323], [9.04, 3.318, 15.477], [0.749, 4.11, 10.35], [8.914, 5.064, 15.239], [7.063, 8.27, 20.928], [7.749, 2.147, 15.178], [10.034, 9.703, 16.981], [2.26, 10.361, 17.668], [7.399, 7.687, 13.444], [0.376, 9.056, 9.023], [2.834, 1.439, 17.769], [1.635, 4.78, 17.2], [1.142, 9.733, 16.78], [5.432, 7.442, 15.18], [4.84, 5.259, 16.545], [8.21, 0.92, 16.298], [2.628, 6.545, 15.171], [5.106, 0.886, 12.217], [9.906, 4.8, 10.776], [9.95, 4.005, 20.057], [7.233, 3.533, 19.565]]}, "run_times": ["melt and quench of 2 cells with the learned potential PET-MAD, 64 runs (177 atoms): 2,160 to 5,797 s each on 4 vCPUs (AMD EPYC, Intel Xeon).", "r²SCAN relaxation, 128 runs (177 atoms): 133 to 955 s each on 16 vCPUs (AMD EPYC, Intel Xeon).", "HSE06 single point, 4 runs (177 atoms): 702 to 1,275 s each on 16 vCPUs (AMD EPYC, Intel Xeon)."]}